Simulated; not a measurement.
{"material": "Ruddlesden–Popper Sr₄Ti₃O₁₀, as a (001) film at −0.5% biaxial strain", "wanted": "its permittivity, soft modes and gap, as a capacitor's dielectric", "series": ["Ruddlesden–Popper Sr₄Ti₃O₁₀, as a (001) film under biaxial strain: the strain changes", "Ruddlesden–Popper Srₙ₊₁TiₙO₃ₙ₊₁, as a (001) film at −0.5% biaxial strain: n changes"], "method": "Plane-wave PAW DFT in VASP 6.6.1 (a patched build, r10), at 0 K and without spin, in a neutral periodic cell, Sr₈Ti₆O₂₀. It has a cutoff of 600 eV, mostly the GW potentials, a correction for Pulay stress, and 16 k-points, moved a quarter of a step off Γ. The learned potential PET-MAD searched for distortions from 33 shaken starts, and PBEsol relaxed its lowest 2 minima and went on from the lowest. Each functional relaxed the atoms and the lattice itself, and went on downhill wherever a vibration at Γ was unstable, alone or with a strain, whose stiffness was taken from the learned potential. So only distortions with this cell's period were tried. The film is a bulk cell with no surfaces, which can stretch and shear out of its plane. Its strain is counted from the stress-free cell's lattice in the same functional, made tetragonal at its own volume, and is positive in tension. Force constants are by central differences: along all 99 directions in PBEsol, and along the soft and polar ones (20 in r²SCAN+rVV10 and 21 in the LDA) in the others, with PBEsol's between the rest. Optical permittivities and Born charges are by perturbation theory, which VASP doesn't have for meta-GGAs. So each permittivity that is labelled r²SCAN+rVV10 has that functional's structure and forces, but PBEsol's optical part and Born charges on that structure. For fields of 1 MV/cm, the atoms are relaxed at fixed strain under the field's forces on their zero-field Born charges, with the symmetry that the field leaves. Gaps are on a finer mesh through Γ. A hybrid's is for the r²SCAN+rVV10 structure, as PBEsol's gap there plus the hybrid's change from it on a coarse mesh. The dielectric-dependent hybrid is PBE0 with its share of exact exchange set to 1 over PBEsol's mean optical permittivity there.", "definitions": "Permittivities are relative and at fixed strain, for one domain with classical ions at 0 K, and have no part from moving walls, hopping defects or carriers. a, b and c are the conventional axes of the ideal Ruddlesden–Popper structure, as this cell deforms them. Where it shears them, values along a, b and c are along the three perpendicular directions that lie nearest to them. A mean is a third of the trace. A numerical range is for every force constant being 0.1 eV/Å² stiffer or softer, and a permittivity is given as over a value where a direction that carries a dipole is too flat to resolve. The permittivity between two fields is the change in electric displacement over the change in field, each applied to the relaxed cell. An axis's soft mode is the lowest transverse vibration that gives at least a tenth of the ions' permittivity along it, or else the one that gives most. Where several give about a tenth, a slight change in the forces can change which that is. Even with no strain, a film's plane can split equal vibrations, and so their share. A negative frequency is an imaginary one. A polar distortion is one that allows a polarisation which the ions on their ideal sites wouldn't, and may be only a dopant's off-centring. Shifts are from the nearest ideal sites, less the anions' mean shift. Their polarisation has no part from the electrons, and includes that of the atoms that move around a dopant or vacancy, which isn't ferroelectricity. Space groups hold within 0.012 Å, and coordinations are Hoppe's effective ones. A cell's framework is the bonds of the cations on Ti's sites, up to 1.3 times each one's mean length. The cell counts as its phase while it keeps most of the ideal framework's bonds, gains few others, and keeps roughly its shape, so it may be tilted, distorted, or rebuilt around a dopant.", "known_errors": ["Against measurements, where the first method is judged by marks that were set beforehand. In these checks alone, a cell with any polar distortion counts as having a 1/ε of 0, since none of the measured crystals is ferroelectric.", "1/ε of titanates and KTaO₃ at room temperature, in r²SCAN+rVV10, PBEsol and the LDA: 5 values are off by a mean 46%, 61% and 32%, or with signs −43%, −61% and −12% (mark 20%). That misses. Scored again afterwards, with each polar cell's own permittivity: 5 values are off by a mean 36%, 42% and 32%, or with signs −33%, −41% and −12%.", "1/ε of rutile, titanates and BaZrO₃ under 50 K, in r²SCAN+rVV10, PBEsol and the LDA: 6 values are off by a mean 32%, 49% and 31%, or with signs −27%, −49% and −2.7% (mark 20%). That misses.", "1/ε between undoped oxides or their axes, in r²SCAN+rVV10, PBEsol and the LDA: 20 changes are off by 23%, 24% and 26% of their mean size (mark 50%); the sign is right in 20, 20 and 20 of 20 (mark 80%). That passes. Scored again afterwards, with each polar cell's own permittivity: 20 changes are off by 24%, 26% and 26% of their mean size; the sign is right in 20, 19 and 20 of 20.", "Whether a crystal, alloy or strained film is ferroelectric when cold, in r²SCAN+rVV10, PBEsol and the LDA: it's right in 17, 15 and 17 of 19 (mark 80%). That passes.", "Anatase's soft mode under strain, with no measurement on strained rutile, in r²SCAN+rVV10, PBEsol and the LDA: 3 changes are off by 113%, 121% and 62% of their mean size (mark 50%); the sign is right in 3, 3 and 3 of 3 (mark 100%). That misses.", "SrTiO₃'s permittivity between ±1 MV/cm at room temperature, from a fit that is probably extrapolated, and which of two directions in rutile a field lowers more, in r²SCAN+rVV10, PBEsol and the LDA: 1 value is off by 39%, 54% and 17%, or with signs 39%, 54% and 17% (mark 30%); the sign is right in 1, 1 and 1 of 1 (mark 100%). That misses.", "Undoped oxides' soft modes at room temperature, in r²SCAN+rVV10, PBEsol and the LDA: 11 values are off by a mean 17%, 27% and 15%, or with signs −14%, −27% and −9% (mark 15%). That misses.", "Lattice constants from rutile to RuO₂, IrO₂ and SnO₂, in r²SCAN+rVV10, PBEsol and the LDA: 6 changes are off by 10%, 17% and 16% of their mean size (mark 20%); the sign is right in 6, 6 and 6 of 6 (mark 100%). That passes.", "Undoped oxides' lattice constants at room temperature, in r²SCAN+rVV10, PBEsol and the LDA: 12 values are off by a mean 0.2%, 0.3% and 1.2%, or with signs −0.2%, −0.3% and −1.2% (mark 0.5%). That passes.", "Undoped oxides' optical permittivity, which for the first method is PBEsol's on its structure, in r²SCAN+rVV10, PBEsol and the LDA: 7 values are off by a mean 15%, 16% and 15%, or with signs 15%, 16% and 15% (mark 10%). That misses.", "Undoped oxides' gaps, mostly optical ones, in HSE06, the dielectric-dependent hybrid, r²SCAN+rVV10, PBEsol and the LDA: 18 values are off by a mean 8%, 6%, 29%, 42% and 40%, or with signs −2.6%, 3.0%, −29%, −42% and −40% (mark 10%); 11 changes are off by 38%, 20%, 38%, 48% and 43% of their mean size (mark 50%); the sign is right in 10, 11, 10, 9 and 10 of 11 (mark 80%). That passes.", "A ferroelectric cell's permittivity is that of one frozen domain. So a dopant or strain that makes it more polar can lower it here, and yet raise it at room temperature, by bringing the Curie point nearer. No such permittivity has a check against measurements.", "A finer k-mesh moved a soft mode's force constant by up to 0.1 eV/Å² in rutile, anatase and SrTiO₃, which is about 3% of a permittivity of 100, and 30% of one of 1,000. Equivalent axes can differ by as much. Four cases were repeated whole on finer meshes, which moved their gaps by under 1%.", "In the first 63 repeats in Quantum ESPRESSO, with other potentials, PBEsol's 1/ε differed by a median 3%. Soft crystals differed more: KTaO₃'s permittivity was about 330 here and 2,500 there, and BaO's 109 and 75.", "The learned potential slightly favours polar forms. Of the first 135 cells that were searched again from another seed, two ended lower, by 1 and 4 meV per formula unit. "], "static_permittivity_normal_to_the_film": {"r²SCAN+rVV10": 40.0, "PBEsol": 42.5, "LDA": 37.5}, "static_permittivity_along_a_b_c": {"r²SCAN+rVV10": [159, 159, 40.0], "PBEsol": [256, 256, 42.5], "LDA": [136, 136, 37.5]}, "mean_static_permittivity": {"r²SCAN+rVV10": 120, "PBEsol": 185, "LDA": 103}, "principal_static_permittivities": {"r²SCAN+rVV10": [40.0, 157, 161], "PBEsol": [42.5, 244, 268], "LDA": [37.5, 133, 139]}, "optical_permittivity_along_a_b_c": {"PBEsol on the r²SCAN+rVV10 structure": [5.76, 5.76, 5.49], "PBEsol": [5.76, 5.76, 5.5], "LDA": [5.78, 5.78, 5.52]}, "normal to the film": {"static_permittivity's_numerical_range": {"r²SCAN+rVV10": [39.4, 40.7], "PBEsol": [41.7, 43.2], "LDA": [36.9, 38.1]}, "permittivity_between_fields_of_±1_MV_per_cm": {"r²SCAN+rVV10": 40.0, "PBEsol": 42.3, "LDA": 37.4}, "polarisation_gained_in_each_field_uC_per_cm2": {"r²SCAN+rVV10": [3.45, 3.45], "PBEsol": [3.66, 3.66], "LDA": [3.22, 3.22]}, "energy_stored_in_each_field_J_per_cm3": {"r²SCAN+rVV10": [1.72, 1.72], "PBEsol": [1.83, 1.83], "LDA": [1.61, 1.61]}}, "soft_mode_along_a_b_c_per_cm": {"r²SCAN+rVV10": [82, 82, 185], "PBEsol": [66, 66, 178], "LDA": [105, 105, 190]}, "its_share_of_the_ions'_permittivity": {"r²SCAN+rVV10": [0.11, 0.11, 0.3], "PBEsol": [0.29, 0.29, 0.32], "LDA": [0.13, 0.13, 0.3]}, "the_cell's_lowest_and_highest_optical_vibration_per_cm": {"PBEsol": [51, 826]}, "gap_eV": {"r²SCAN+rVV10": 2.32, "PBEsol": 1.91, "LDA": 1.92, "HSE06": 3.45, "dielectric-dependent hybrid": 3.5}, "dielectric-dependent_hybrid's_share_of_exact_exchange": 0.176, "space_group": {"r²SCAN+rVV10": "Cmce", "PBEsol": "Cmce", "LDA": "Cmce"}, "a_b_c_A": {"r²SCAN+rVV10": [3.874, 3.874, 28.178], "PBEsol": [3.867, 3.867, 28.119], "LDA": [3.83, 3.83, 27.871]}, "angles_deg": {"r²SCAN+rVV10": [90.0, 90.0, 90.0], "PBEsol": [90.0, 90.0, 90.0], "LDA": [90.0, 90.0, 90.0]}, "volume_per_formula_unit_A3": {"r²SCAN+rVV10": 211.43, "PBEsol": 210.26, "LDA": 204.4}, "mean_polar_shift_of_Ti_along_a_b_c_A": {"r²SCAN+rVV10": [0.0, 0.0, 0.0], "PBEsol": [0.0, 0.0, 0.0], "LDA": [0.0, 0.0, 0.0]}, "mean_angle_at_the_anions_that_join_octahedra_deg": {"r²SCAN+rVV10": 177.0, "PBEsol": 175.6, "LDA": 174.9}, "as_a_film": {"normal_along_a_b_c": [0.0, 0.0, 1.0], "mean_stress_in_the_plane_GPa": {"r²SCAN+rVV10": -1.6, "PBEsol": -1.5, "LDA": -1.7}, "energy_over_the_stress-free_cell_meV_per_formula_unit": {"r²SCAN+rVV10": 10.3, "PBEsol": 10.0, "LDA": 10.2}}, "what_explains_them_in_r²SCAN+rVV10": {"by_element": {"Sr": {"mean_bond_A": 2.698, "shortest_bond_A": 2.478, "coordination": 10.3, "largest_shift_A": 0.02, "mean_PBEsol_born_charge_along_a_b_c_e": [2.47, 2.47, 2.67]}, "Ti": {"mean_bond_A": 1.947, "shortest_bond_A": 1.937, "coordination": 6.0, "largest_shift_A": 0.05, "mean_PBEsol_born_charge_along_a_b_c_e": [7.19, 7.19, 6.13]}, "O": {"largest_shift_A": 0.13, "mean_PBEsol_born_charge_along_a_b_c_e": [-3.14, -3.14, -2.9]}}, "framework's_bonds": {"ideal": 36, "lost": 0, "new": 0}, "valence_edge": {"over_the_mean_potential_at_the_oxygen_cores_eV": 122.1, "elements'_shares": {"O": 0.98}}, "conduction_edge": {"over_the_mean_potential_at_the_oxygen_cores_eV": 124.42, "elements'_shares": {"Ti": 0.95}}}, "changes": {"from": "Ruddlesden–Popper Sr₄Ti₃O₁₀, as a (001) film at 0% biaxial strain", "1000 over the static permittivity normal to the film": {"r²SCAN+rVV10": -1.4, "PBEsol": -1.5, "LDA": -1.5, "methods_agree_on_the_sign": "yes"}, "1000 over the mean static permittivity": {"r²SCAN+rVV10": 3.0, "PBEsol": 3.4, "LDA": 2.9, "methods_agree_on_the_sign": "yes"}, "the permittivity between fields of ±1 MV/cm normal to the film": {"r²SCAN+rVV10": 2.2, "PBEsol": 2.5, "LDA": 1.9, "methods_agree_on_the_sign": "yes"}, "the gap, in eV": {"r²SCAN+rVV10": 0.05, "PBEsol": 0.03, "LDA": 0.04, "HSE06": 0.05, "dielectric-dependent hybrid": 0.05, "methods_agree_on_the_sign": "yes"}}, "r²SCAN+rVV10_structure": {"cell_A": [[3.874, 3.874, 0.0], [3.874, -3.874, 0.0], [-1.937, -1.937, -14.089]], "fractional_positions": {"Sr": "0.2027 0.5000 0.4054; 0.0688 0.5000 0.1375; 0.7027 0.0000 0.4054; 0.2973 0.0000 0.5946; 0.5688 0.0000 0.1375; 0.4312 0.0000 0.8625; 0.7973 0.5000 0.5946; 0.9312 0.5000 0.8625", "Ti": "0.3599 0.5000 0.7199; 0.1401 0.0000 0.2801; 0.8599 0.0000 0.7199; 0.0000 0.0000 0.0000; 0.6401 0.5000 0.2801; 0.5000 0.5000 0.0000", "O": "0.1085 0.2526 0.7222; 0.1138 0.7526 0.7222; 0.2906 0.5000 0.5813; 0.4305 0.5000 0.8611; 0.3862 0.2526 0.2778; 0.6085 0.2474 0.7222; 0.2094 0.0000 0.4187; 0.7906 0.0000 0.5813; 0.0695 0.0000 0.1389; 0.9305 0.0000 0.8611; 0.2665 0.2335 0.0000; 0.3915 0.7526 0.2778; 0.6138 0.7474 0.7222; 0.2335 0.7335 0.0000; 0.8915 0.7474 0.2778; 0.8862 0.2474 0.2778; 0.7094 0.5000 0.4187; 0.5695 0.5000 0.1389; 0.7335 0.7665 0.0000; 0.7665 0.2665 0.0000"}}, "run_times": ["a search with the learned potential PET-MAD, 2 runs (34 atoms): 131 to 217 s each on 16 vCPUs (Intel Xeon).", "PBEsol relaxation in VASP, 6 runs (34 atoms): 284 to 883 s each on 32 vCPUs (AMD EPYC, Intel Xeon).", "PBEsol forces on displaced atoms in VASP, 6 runs (34 atoms): 913 to 2,786 s each on 32 vCPUs (AMD EPYC, Intel Xeon).", "r²SCAN+rVV10 relaxation in VASP, 4 runs (34 atoms): 1,112 to 2,195 s each on 32 vCPUs (AMD EPYC, Intel Xeon).", "PBEsol permittivity and Born charges by perturbation theory in VASP, 3 runs (34 atoms): 1,485 to 3,519 s each on 32 vCPUs (AMD EPYC, Intel Xeon).", "r²SCAN+rVV10 forces on displaced atoms in VASP, 9 runs (34 atoms): 529 to 1,164 s each on 32 vCPUs (AMD EPYC, Intel Xeon).", "r²SCAN+rVV10 relaxation under constant forces in VASP, 2 runs (34 atoms): 1,687 to 2,029 s each on 32 vCPUs (AMD EPYC).", "r²SCAN+rVV10 levels on a fine mesh in VASP (34 atoms): 376 s on 32 vCPUs (Intel Xeon).", "PBEsol relaxation under constant forces in VASP (34 atoms): 418 s on 32 vCPUs (AMD EPYC).", "PBEsol levels on a fine mesh in VASP, 3 runs (34 atoms): 220 to 301 s each on 32 vCPUs (AMD EPYC, Intel Xeon).", "LDA relaxation in VASP, 2 runs (34 atoms): 623 to 634 s each on 32 vCPUs (AMD EPYC, Intel Xeon).", "LDA forces on displaced atoms in VASP, 6 runs (34 atoms): 188 to 1,421 s each on 32 vCPUs (AMD EPYC, Intel Xeon).", "LDA permittivity and Born charges by perturbation theory in VASP (34 atoms): 1,540 s on 32 vCPUs (AMD EPYC).", "LDA relaxation under constant forces in VASP (34 atoms): 396 s on 32 vCPUs (AMD EPYC).", "LDA levels on a fine mesh in VASP (34 atoms): 283 s on 32 vCPUs (AMD EPYC).", "HSE06 single point in VASP, 2 runs (34 atoms): 1,611 to 1,771 s each on 32 vCPUs (AMD EPYC).", "dielectric-dependent hybrid single point in VASP (34 atoms): 1,338 s on 32 vCPUs (AMD EPYC)."]}